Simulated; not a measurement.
{"formula": "Li3HF2", "space_group": "P3m1", "property": "spin–orbit splittings at the band edges", "method": {"name": "r²SCAN with spin–orbit coupling", "program": "dft", "known_error": "In our tests on 11 semiconductors with no atom heavier than tellurium, r²SCAN's split-off energies were typically 5% under the measured ones (in Carrier and Wei, arXiv:cond-mat/0403409), while its gaps are usually too narrow, and its spin splittings have had only one test against measurement (Sakano et al., arXiv:1205.3005)."}, "notes": ["The bands, and so the gap, were made self-consistent with spin–orbit coupling, with no atom moved.", "The remaining notes are on the crystal's structure and ground state.", "The gap in r²SCAN is typically 20 to 30% too narrow, by our tests."], "values": {"r²SCAN_gap_without_the_coupling_eV": 5.28, "r²SCAN_gap_with_the_coupling_eV": 5.28, "valence_top_at": "H", "conduction_bottom_at": "A", "valence_spin_splitting_meV": 1, "conduction_spin_splitting_meV": 0, "conduction_spin_splitting_coefficient_α_eV_Å": "under 0.05"}, "structure": {"cell": {"a": 3.036, "c": 7.477}, "sites": [["Li", "1a", 0, 0, 0], ["Li", "1b", "1/3", "2/3", 0.3372], ["Li", "1c", "2/3", "1/3", 0.6674], ["H", "1a", 0, 0, 0.2524], ["F", "1b", "1/3", "2/3", 0.5849], ["F", "1c", "2/3", "1/3", 0.9156]], "relaxed_in": "r²SCAN", "starting_structure": "a calculated one from the Alexandria database"}, "ground_state": {"method": "r²SCAN", "program": "dft", "energy_above_hull_meV_per_atom": 53, "magnetic_order": "none"}, "notes_on_the_results": {"notes": ["Without the coupling, neither edge is a threefold level that lies clear of the other bands, so no split-off energy is given.", "Spins at the valence edge: the band's two branches lie within 1 meV of each other. The edge is a valley away from the k-points at which time reversal makes them meet, so it has no linear coefficient.", "Spins at the conduction edge: the band's two branches lie within 1 meV of each other. Near A they have no splitting that is linear in k, or one with a coefficient under 0.05 eV Å."]}, "run_times": {"this_property": ["r²SCAN+SOC single point with band energies (6 atoms, 144 k-points, with a search for the band edges over many further k-points): 8 s on 16 vCPUs (Intel Xeon)."]}}